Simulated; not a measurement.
{"formula": "SrRuZnP", "space_group": "P4/nmm", "property": "relaxed structure and formation energy", "method": {"name": "r²SCAN", "program": "dft", "known_error": "On compounds other than oxides and halides in our tests, it missed measured formation enthalpies by 0.06 eV per atom and volumes by 1.6% on average. Its competing phases and elements may have used any of our builds. Put on one zero, their energies agreed within 0.13 meV per atom in nine of ten, but about one magnetic run in fifty ended in another state."}, "notes": ["A learned potential took the relaxation's first steps, and DFT finished it. No distortion of lower symmetry was looked for, except any that an order of spins or orbitals brings, so the crystal may be unstable against one.", "The hull is built from a list of measured and predicted phases of these elements, in the same method. Most of those were relaxed by a learned potential and then loosely by DFT, which in a few left the potential's cell as it was.", "In our tests the cohesive energies of 22 transition metals missed by 0.4 eV per atom on average, and a compound carries its elements' errors in proportion.", "The states at the Fermi level are averaged over about 0.1 eV.", "Our list of phases has no other structure of this formula, so none was compared."], "structure": {"origin_choice": 2, "cell": {"a": 3.967, "c": 11.235}, "sites": [["Sr", "2c", 0.25, 0.25, 0.2463], ["Ru", "2a", 0.75, 0.25, 0], ["Zn", "2b", 0.75, 0.25, 0.5], ["P", "2c", 0.25, 0.25, 0.8935]], "relaxed_in": "r²SCAN", "before_relaxation": {"source": "a calculated one from the Alexandria database", "space_group": "P4/nmm", "origin_choice": 2, "cell": {"a": 4.006, "c": 11.187}, "sites": [["Sr", "2c", 0.25, 0.25, 0.2456], ["Ru", "2a", 0.75, 0.25, 0], ["Zn", "2b", 0.75, 0.25, 0.5], ["P", "2c", 0.25, 0.25, 0.8922]]}}, "values": {"formation_energy_eV_per_atom": -0.673, "energy_above_hull_meV_per_atom": 105, "cohesive_energy_eV_per_atom": 3.91, "band_gap_eV": 0.0, "states_at_fermi_level_per_eV_per_atom": 0.44, "unenhanced_sommerfeld_coefficient_mJ_per_K2_per_mol_of_atoms": 1.05, "density_g_per_cm3": 5.35, "volume_Å3_per_atom": 22.1, "magnetic_order": "none", "dimensions_of_bonding": 3, "is_polar": false, "nearest_neighbours_Å": {"Ru–P": 2.32, "Zn–Zn": 2.81, "Sr–P": 3.21}, "neighbours": {"Sr": "4 P at 3.21 Å, 4 Ru at 3.40 Å and 4 Zn at 3.47 Å", "Ru": "4 P at 2.32 Å and 4 Ru at 2.81 Å [RuP₄ tetrahedron, angles 105 to 118°]", "Zn": "4 Zn at 2.81 Å and 4 Sr at 3.47 Å", "P": "4 Ru at 2.32 Å and 4 Sr at 3.21 Å"}, "shortest_distances_of_other_pairs_Å": {"Sr–Sr": 3.97}, "lowest_mixture_of_other_formulas": [{"formula": "RuZn3", "space_group": "I4/mmm", "share_of_atoms": 0.333, "formation_energy_eV_per_atom": -0.175, "structure_is_from": "the Materials Project"}, {"formula": "Sr3P2", "space_group": "I-42d", "share_of_atoms": 0.312, "formation_energy_eV_per_atom": -1.259, "structure_is_from": "the Materials Project"}, {"formula": "SrRu2P2", "space_group": "I4/mmm", "share_of_atoms": 0.312, "formation_energy_eV_per_atom": -1.045, "structure_is_from": "the Materials Project"}, {"formula": "Ru", "share_of_atoms": 0.042}], "energy_above_that_mixture_meV_per_atom": 105}, "notes_on_the_results": {"notes": ["Through its 4 P, Sr shares edges with 4 Sr and 4 Ru, and corners with 4 Sr (Sr–P–Sr 122°) and 8 Ru. Through its 4 P, Ru shares edges with 4 Sr and 4 Ru, and corners with 8 Sr and 4 Ru (Ru–P–Ru 118°). That count leaves out Zn.", "The formation energy is relative to fcc Sr (ferromagnetic in r²SCAN, unlike the real metal; the moments lower that metal by about 8 meV per Sr atom), hcp Ru, hcp Zn and black P (measured enthalpies usually start from red P or else from white P, which lies higher).", "No lower state came from starting with parallel or opposed spins. The first, coarse run had moments, which died in the relaxation."]}, "run_times": {"relaxation_and_ground_state": ["The learned potential PET-MAD, first guess at the structure, which DFT may not use (8 atoms): 10 s on 4 vCPUs (AMD EPYC).", "r²SCAN single point, 10 runs: from 7 s (8 atoms, 196 k-points, light settings) to 20 s (16 atoms, 98 k-points, spin-polarised, light settings) on 4 vCPUs (AMD EPYC), summing to 1.9 min.", "r²SCAN single point, 2 runs (16 atoms, spin-polarised, light settings): 10 s (100 k-points) and 14 s (128 k-points) on 16 vCPUs (AMD EPYC).", "r²SCAN relaxation, 2 runs (8 atoms, 256 k-points, spin-polarised, 4 steps): 16 s each on 16 vCPUs (AMD EPYC).", "r²SCAN single point with band energies (8 atoms, 256 k-points, bands at 126 k-points): 14 s on 4 vCPUs (AMD EPYC).", "Together these used 24 vCPU-minutes."]}}